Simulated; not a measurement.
{"formula": "Sc5CuAu4", "space_group": "P4/mmm", "property": "optical response and colour of a metal", "method": {"name": "r²SCAN", "program": "dft", "known_error": "In our tests on 21 metals, its reflectance near 633 nm missed the measured one by 4 percentage points in the median, but by 19 to 28 in copper, TiN and AuAl₂, and in an earlier test by 38 in VN."}, "notes": ["The spectrum is that of independent particles, without local fields or spin–orbit coupling. The free electrons' damping isn't calculated, but taken as 0.1 eV. The transitions between bands are smeared by 0.1 eV, and their lifetimes, which would smooth peaks and dips, are left out.", "A reflectance is a flat surface's at normal incidence, and the colour is that of its mirror reflection in daylight. They and ε are means over polarisations. The film is free-standing and has that mean ε, and the sunlight is AM1.5G. The sphere is far smaller than the wavelength, and a value for a range is a mean over photon energy. The dip is the lowest clear local minimum from 390 to 750 nm, and its place is only rough.", "r²SCAN puts the filled d bands of Au too high, so any transitions from them begin too low, in a true metal by some tenths of an eV.", "The lowest plasmon is taken as the first energy at which ε₁ rises through zero with an ε₂ under 2, or under 5 if that zero is sharp. The strongest peak of energy loss can lie far higher. Over 8 eV ε₁ often grazes zero, so the plasmon can be many eV wide, and another zero could have counted. Its energy hasn't been tested against measurement."], "structure": {"cell": {"a": 3.353, "c": 16.821}, "sites": [["Sc", "1a", 0, 0, 0], ["Sc", "2g", 0, 0, 0.2035], ["Sc", "2g", 0, 0, 0.4067], ["Cu", "1d", 0.5, 0.5, 0.5], ["Au", "2h", 0.5, 0.5, 0.1029], ["Au", "2h", 0.5, 0.5, 0.3057]], "relaxed_in": "r²SCAN", "starting_structure": "a calculated one from the Alexandria database"}, "values": {"unscreened_plasma_energy_of_free_electrons_eV": 5.21, "least_unscreened_plasma_energy_over_polarisations_eV": 4.33, "polarisation_of_plasmon_and_onset": "across c", "lowest_plasmon_eV": 12.12, "interband_onset_eV": null, "reflectance_percent": {"450 nm": 28, "550 nm": 30, "633 nm": 49, "650 nm": 51}, "permittivity_at_633_nm": {"ε1": -3.2, "ε2": 5.9}, "dip_in_reflectance": {"wavelength_nm": 500, "reflectance_percent": 24}, "interband_ε2": {"0.5 eV": 73, "0.75 eV": 27, "1 eV": 10, "1.25 eV": 5.9, "1.5 eV": 6.0, "2 eV": 5.4, "3 eV": 7.3, "5 eV": 8.1}, "plasmonic_quality_−ε1/ε2_at_633_nm": 0.54, "colour_CIELAB": {"L*": 64, "a*": 16, "b*": 8, "C*": 18}, "sunlight_absorbed_by_an_opaque_piece_percent": 41, "daylight_through_a_10_nm_film_percent": 60, "width_of_hyperbolic_range_eV": 0.0, "absorption_of_a_small_sphere_in_water_um2_per_um3": {"400 to 700 nm": 26, "700 to 1350 nm": 9.2}, "mean_interband_ε2_from_800_to_2500_nm": 20}, "ground_state": {"method": "r²SCAN", "program": "dft", "energy_above_hull_meV_per_atom": 8, "magnetic_order": "none"}, "notes_on_the_results": {"notes": ["The free electrons' plasma energy is 5.21 eV (5.6 across c and 4.3 along c). The plasmon is given for light polarised across c, where the crystal conducts best. That polarisation's ε₁ first rises through zero at 2.24 eV, but with an ε₂ of 4.9 that is too damped to count as a plasmon. With such a loss a zero counts only if its width is under a fifth of its energy, and this one's width is 0.89 eV. The lowest zero that is sharp, or has little loss, is the plasmon at 12.12 eV.", "Up to 8 eV, the mean ε₂ of the transitions between bands has a local peak of 13 at 5.7 eV. For light polarised across c, the ε₂ of the transitions between bands is already over 1 at 0.3 eV, the lowest energy that is looked at, so no onset is given. A clear window, in which it stays under 1 just above the plasmon, is looked for only where the plasmon lies under 5 eV.", "Between 0.5 and 5 eV, a small sphere of it in water absorbs with its most prominent peak at 2.08 eV, where its cross-section for each volume is 38 μm² per μm³ and ε is −1.8 + 5.3i for the polarisation that absorbs most. The sphere's plasmon needs ε₁ near −3.5 and a small ε₂.", "From 5.66 eV to 5.81 eV, ε₁ is negative for one polarisation and positive for another. But to count as hyperbolic it has to be larger in size than ε₂ in both, and no such range is 0.05 eV wide. Within that stretch it comes nearest at 5.75 eV, where ε is −1.5 + 13i across c and 1.6 + 14i along c."]}, "run_times": {"this_property": ["r²SCAN single point with independent-particle optics (10 atoms, 324 k-points, 162-point k-mesh for the optics, 161 bands, k·p interpolation between the k-points): 2.0 min on 4 vCPUs (AMD EPYC)."]}}